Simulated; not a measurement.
{"formula": "Sb", "space_group": "R-3m", "property": "the elastic constants, and the bulk, shear and Young's moduli, in HSE06+D3", "method": {"name": "small strains in HSE06, starting from the crystal as relaxed in HSE06+D3", "program": "dft", "run_in": "HSE06+D3", "as_run": ["The DFT code strained the relaxed crystal in HSE06+D3. Its stresses are corrected for a coarse k-mesh by runs of r²SCAN+rVV10. r²SCAN has next to no gap there, so that correction is rough."], "by_quantity": ["bulk modulus: HSE06+D3, Hill's mean"], "in_general": "The crystal is relaxed in HSE06, with D3 dispersion if its ground state is in HSE06+D3 or has layers, chains or molecules, and strained slightly along each independent direction, in its magnetic order. Each cell's atoms are relaxed on a coarse k-mesh, and r²SCAN's change of stress on a fine one corrects for that, except in magnetic, correlated or nearly gapless insulators. The moduli are Hill's means at 0 K. The DFT code relaxes the crystal and each strained cell's atoms, and gives the stresses. Our own scripts combine them and fit the constants."}, "caution": "Some of these results are doubtful; see the notes after them.", "values": {"bulk_modulus_in_HSE06+D3_in_GPa": 51, "shear_modulus_in_HSE06+D3_in_GPa": 39, "Young's_modulus_in_HSE06+D3_in_GPa": 93}, "structure": {"cell": {"a": 4.256, "c": 10.944}, "sites": [["Sb", "6c", 0, 0, 0.2352]], "relaxed_in": "HSE06+D3", "starting_structure": "a measured one from the Crystallography Open Database"}, "notes_on_the_results": {"notes": ["The DFT code strained the relaxed crystal in HSE06+D3. Its stresses are corrected for a coarse k-mesh by runs of r²SCAN+rVV10. r²SCAN has next to no gap there, so that correction is rough.", "Elastic constants in GPa (atoms relaxed under strains of about 2%, x along a and y in the plane of a and b): C₁₁ = 121, C₁₂ = 25.7, C₁₃ = 29.9, C₃₃ = 62.5, C₄₄ = 61.1, C₁₄ = −33.9.", "A polycrystal, by Hill's mean: bulk modulus 50.6 GPa, shear modulus 39.2 GPa, Young's modulus 93.5 GPa, Poisson's ratio 0.19. The crystal is so anisotropic that the mean is only a rough guide, since Reuss's and Voigt's bounds put the shear modulus between 29.9 and 48.5 GPa.", "With 1,000 k-points on the coarse mesh in place of 729, the bulk and shear moduli are 51.1 and 38.9 GPa, and single strains' stiffnesses move by up to 2%.", "Held at the hybrid's lattice and not its own, and with its atoms relaxed, r²SCAN+rVV10 gives a bulk modulus of 58.0 GPa and a shear modulus of 36.6 GPa."], "on_the_method": {"caveats": ["With 1,000 k-points on the coarse mesh in place of 729, the bulk and shear moduli are 51.1 and 38.9 GPa, and single strains' stiffnesses move by up to 2%."]}}, "run_times": {"this_calculation": ["r²SCAN+rVV10 relaxation in a fixed cell for the elastic constants, 5 runs (2 atoms, 19×19×19 k-mesh): from 48 s to 2.4 min (both of those: 4 steps) on 16 vCPUs, summing to 7.3 min.", "HSE06+D3 relaxation in a fixed cell for the elastic constants, 4 runs (2 atoms, 9×9×9 k-mesh): from 2.5 min to 3.4 min (both of those: 5 steps) on 16 vCPUs (AMD EPYC), summing to 12 min.", "r²SCAN+rVV10 single point for the elastic constants, 8 runs (2 atoms): from 8 s (10×10×10 k-mesh) to 10 s (9×9×9 k-mesh) on 4 vCPUs (Intel Xeon), summing to 72 s.", "r²SCAN+rVV10 single point for the elastic constants, 4 runs (2 atoms, 19×19×19 k-mesh): 9 to 17 s each on 16 vCPUs, summing to 48 s.", "HSE06+D3 single point for the elastic constants, 4 runs (2 atoms, 10×10×10 k-mesh): 52 s to 1.8 min each on 16 vCPUs, summing to 6.0 min.", "Together these used 7.0 vCPU-hours."]}}